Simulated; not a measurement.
{"formula": "KSn2I5", "space_group": "I4/mcm", "property": "refractive index and optical absorption", "method": {"name": "r²SCAN+rVV10 by independent particles, moved to HSE06's gap, without excitons, local fields, phonons or spin–orbit coupling", "program": "dft", "known_error": "In our tests on 54 crystals with direct gaps over 1.2 eV, it missed the refractive index measured below the gap by 3% on average, while Abbe numbers were about a quarter too high, and absorption near the edge was often only half the measured."}, "notes": ["If p, d or f levels of I form a band edge, spin–orbit coupling mixes them, which can brighten a weak or forbidden transition, though not one that parity forbids, and can shrink the spread between polarisations.", "The onsets share the error of HSE06's gap. In our tests on 31 oxides and halides of Zn, Cd, Ga, In, Ge, Sn or Sb, HSE06's gap was nearly always narrower than the measured one, by 0.55 eV on average.", "Coordinates of k are in the reciprocal axes of the conventional cell.", "The remaining notes are on the crystal's structure and ground state.", "The gap of a halide in r²SCAN+rVV10 is typically 25 to 35% too narrow, by our tests.", "With spin–orbit coupling a gap in r²SCAN+rVV10 is usually too narrow, so it needn't be nearer the real one than the gap without."], "caution": "Some of these results are doubtful; see the notes after them.", "values": {"refractive_index_at_long_wavelengths": 2.52, "electronic_permittivity": 6.35, "refractive_index_at_589_nm": 2.8, "refractive_index_at_589_nm_by_polarisation": {"across c": 2.87, "along c": 2.65}, "birefringence_at_long_wavelengths": 0.112, "birefringence_at_589_nm": 0.216, "abbe_number": null, "onset_of_direct_absorption_at_1_per_μm_eV": 2.42, "onset_above_band_gap_eV": 0.42, "onset_of_direct_absorption_at_10_per_μm_eV": 3.21, "direct_absorption_at_589_nm_per_μm": 0.0093, "efficiency_of_an_ideal_solar_cell_0.5_μm_thick_by_direct_absorption_percent": 11.9}, "structure": {"cell": {"a": 8.832, "c": 15.467}, "sites": [["K", "4a", 0, 0, 0.25], ["Sn", "8h", 0.1759, 0.6759, 0], ["I", "4c", 0, 0, 0], ["I", "16l", 0.1588, 0.6588, 0.3603]], "relaxed_in": "r²SCAN+rVV10", "starting_structure": "a calculated one from the Materials Project"}, "ground_state": {"method": "r²SCAN+rVV10", "program": "dft", "energy_above_hull_meV_per_atom": 4, "magnetic_order": "none"}, "notes_on_the_results": {"notes": ["Every transition is moved up by 0.40 eV, which makes the least direct gap 2.07 eV, as in HSE06. The band gap in HSE06 is 2.00 eV, and without phonons nothing is absorbed between the two.", "The transition across r²SCAN+rVV10's least direct gap, at the zone-boundary point k = (0, 0, 1), is forbidden or nearly so: its Kane energy 2|p|²/m is under 0.01 eV. The first transition at that point whose mean Kane energy is 1 eV or more lies 1.32 eV higher.", "Direct absorption that is under 1 per μm, but can still matter in a thick piece, begins at the least direct gap of 2.07 eV.", "Some polarisation reaches 1 per μm at 2.38 eV, and at 2.78 eV all of them do, a spread of 0.40 eV. By axis, it is first reached at 2.38 eV across c and 2.78 eV along c.", "Up to 9 eV, the mean ε₂, smoothed by 0.1 eV, has peaks of 14 at 4.5 eV and 6.0 at 7.7 eV.", "Light of 589 nm lies above the direct gap, so the index there is the real part of a complex one, which we haven't tested and which can change fast with the wavelength. The mean index rises by 0.2938 from 656 to 486 nm, for an Abbe number of 6.1, which doesn't count, since the crystal absorbs at or near those wavelengths.", "Sunlight (AM1.5G) offers 14.6 mA/cm² above the band gap of 2.00 eV, of which a film 500 nm thick on a mirror, with no reflection at its front, absorbs 7.7 by direct transitions. With only the radiative loss of a perfect absorber with that gap, a film's efficiency would be 11.9%.", "Spin–orbit coupling, which is left out, narrows the least direct gap by 0.17 eV, and may move the onsets by as much. The absorption at 589 nm could then be much stronger."]}, "run_times": {"this_property": ["HSE06 single point with band energies (16 atoms, 16 k-points, bands at 3 k-points): 30 s on 16 vCPUs (AMD EPYC).", "r²SCAN+rVV10 single point with independent-particle optics (16 atoms, 32 k-points, 224 bands, k·p interpolation between the k-points): 2.1 min on 4 vCPUs (AMD EPYC).", "r²SCAN+rVV10 single point with independent-particle optics (16 atoms, 32 k-points, 1 k-point for the optics, 34 empty bands): 61 s on 4 vCPUs (AMD EPYC).", "Together these used 20 vCPU-minutes."]}}